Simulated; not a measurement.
{"formula": "GeAsP", "space_group": "C2", "property": "orbital make-up of the electronic states", "method": {"name": "r²SCAN+rVV10, with Löwdin's projections of the states", "program": "our DFT code", "known_error": "In our tests on 61 crystals, our DFT code and VASP agreed within 0.05 eV on a centre and 1 point on a share nine times in ten, but another choice of orbitals often changes a share by 10 to 60% of itself, and typically moves a centre by 0.1 eV, or by 0.3 for an early metal's d and 0.7 for a metal's p."}, "notes": ["Our DFT code projects the states on free atoms' orbitals, made orthogonal by Löwdin's method, and our own script averages over energy, so counts and shares are approximate.", "A shell's centre is the mean energy of the middle 80% of its filled states, over all its element's atoms, and its marks are the means around their 10% and 90% points. Its count includes its share of the bonds, so a formally empty shell has one too.", "Energies are from the valence-band top, and states are counted down to −17 eV. A shell may have gaps between its marks, so its centre is a mean and needn't be a level. Weight in a distant band can pull a mark far out, and the centre too.", "The shares of the highest filled and the lowest empty state are means over any states that are degenerate with them. Those within 0.3 eV can differ, since a flatter band nearby can outweigh that state.", "The rest of the states lies in shells that aren't named, such as most elements' outer s, or in no orbital, as between the atoms.", "The remaining notes are on the crystal's structure and ground state.", "The gap in r²SCAN+rVV10 is typically 20 to 30% too narrow, by our tests."], "values": {"filled_shells": {"Ge 4s": {"electrons_per_atom": 1.3, "centre_eV": -8.96, "lower_mark_eV": -13.1, "upper_mark_eV": -4.3}, "Ge 4p": {"electrons_per_atom": 2.5, "centre_eV": null, "lower_mark_eV": null, "upper_mark_eV": -1.0}, "As 4s": {"electrons_per_atom": 1.7, "centre_eV": -10.13, "lower_mark_eV": -13.0, "upper_mark_eV": -3.5}, "As 4p": {"electrons_per_atom": 3.3, "centre_eV": -2.84, "lower_mark_eV": -7.9, "upper_mark_eV": -0.6}, "P 3p": {"electrons_per_atom": 3.5, "centre_eV": -2.9, "lower_mark_eV": -8.1, "upper_mark_eV": -0.6}}, "shares_within_0.3_eV_of_the_valence_band_top_percent": {"P 3p": 46, "As 4p": 37, "Ge 4p": 9, "As 4s": 2, "the rest": 5}, "shares_within_0.3_eV_of_the_conduction_band_bottom_percent": {"As 4p": 28, "Ge 4p": 25, "P 3p": 24, "Ge 4s": 5, "As 4s": 5, "the rest": 13}, "shares_of_the_highest_filled_state_percent": {"P 3p": 52, "As 4p": 33, "Ge 4p": 9, "As 4s": 2, "the rest": 5}, "shares_of_the_lowest_empty_state_percent": {"Ge 4p": 24, "As 4p": 24, "P 3p": 21, "As 4s": 10, "Ge 4s": 5, "the rest": 17}}, "structure": {"cell": {"a": 12.807, "b": 5.036, "c": 5.041, "beta": 110.36}, "sites": [["Ge", "4c", 0.2499, 0, 0.246], ["As", "4c", 0.1217, 0.6594, 0.2969], ["P", "4c", 0.1329, 0.3314, 0.9783]], "relaxed_in": "r²SCAN+rVV10", "starting_structure": "a calculated one from the Alexandria database"}, "ground_state": {"method": "r²SCAN+rVV10", "program": "our DFT code", "energy_above_hull_meV_per_atom": 60, "magnetic_order": "none"}, "notes_on_the_results": {"notes": ["Part of Ge 4p lies far down, among the s bands, which pull its lower mark down to −11.2 eV, and can pull its centre too, which comes out at −4.32 eV, so neither is given as a value."]}, "run_times": {"this_property": ["Our DFT code, r²SCAN+rVV10 single point with density of states (6 atoms, 6×6×6 k-mesh, 12×12×12 k-mesh for the density of states): 34 s on 16 vCPUs (AMD EPYC)."]}}